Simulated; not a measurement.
{"formula": "Cs4RbAu2H", "space_group": "C2/m", "property": "relaxed structure and formation energy", "method": {"name": "r²SCAN", "program": "our DFT code", "known_error": "On alloys and other crystals with few anions or none in our tests, it missed measured formation enthalpies by 0.05 eV per atom and volumes by 1.5% on average. Its competing phases and elements may have used any of our builds. Put on one zero, their energies agreed within 0.13 meV per atom in nine of ten, but about one magnetic run in fifty ended in another state."}, "notes": ["A learned potential took the relaxation's first steps, and DFT finished it. No distortion of lower symmetry was looked for, except any that an order of spins or orbitals brings, so the crystal may be unstable against one.", "The values with spin–orbit coupling rest on a further run, with no atom moved. All the others leave it out. In our tests on six compounds, our DFT code and VASP differed by 0.01 eV per atom on average in the coupling's effect on the formation energy.", "The hull is built from a list of measured and predicted phases of these elements, in the same method. Most of those were relaxed by a learned potential and then loosely by DFT, which in a few left the potential's cell as it was.", "In our tests the cohesive energies of 22 transition metals missed by 0.4 eV per atom on average, and a compound carries its elements' errors in proportion.", "The states at the Fermi level are averaged over about 0.1 eV.", "A label such as Cs1 counts that element's sites, in the structure's order.", "The formation energy is relative to bcc Cs, bcc Rb, fcc Au and H₂ molecules.", "Our list of phases has no other structure of this formula, so none was compared."], "structure": {"cell": {"a": 16.209, "b": 4.67, "c": 12.526, "beta": 121.79}, "sites": [["Cs", "4i", 0.106, 0, 0.4307], ["Cs", "4i", 0.3174, 0, 0.2252], ["Rb", "2a", 0, 0, 0], ["Au", "4i", 0.3352, 0, 0.7393], ["H", "2d", 0, 0.5, 0.5]], "relaxed_in": "r²SCAN", "before_relaxation": {"source": "a calculated one from the Alexandria database", "space_group": "C2/m", "cell": {"a": 15.867, "b": 4.767, "c": 12.288, "beta": 119.66}, "sites": [["Cs", "4i", 0.1096, 0, 0.4353], ["Cs", "4i", 0.3255, 0, 0.2177], ["Rb", "2a", 0, 0, 0], ["Au", "4i", 0.3333, 0, 0.7452], ["H", "2d", 0, 0.5, 0.5]]}}, "values": {"formation_energy_eV_per_atom": -0.208, "energy_above_hull_meV_per_atom": 49, "cohesive_energy_eV_per_atom": 1.79, "band_gap_eV": 0.0, "states_at_fermi_level_per_eV_per_atom": 0.56, "unenhanced_sommerfeld_coefficient_mJ_per_K2_per_mol_of_atoms": 1.32, "density_g_per_cm3": 4.17, "volume_Å3_per_atom": 50.37, "magnetic_order": "none", "formation_energy_with_spin_orbit_eV_per_atom": -0.183, "band_gap_with_spin_orbit_eV": 0.0, "states_at_fermi_level_with_spin_orbit_per_eV_per_atom": 0.57, "dimensions_of_bonding": 3, "is_polar": false, "nearest_neighbours_Å": {"Cs–H": 3.14, "Cs–Au": 3.6, "Rb–Au": 3.75}, "neighbours": {"Cs1": "2 H at 3.28 Å (91° apart) and 3 Au (2 at 3.61 and 1 at 3.69 Å)", "Cs2": "1 H at 3.14 Å, 2 Au at 3.60 Å (Au–Cs–Au 81°) and 1 Rb at 4.37 Å", "Rb": "4 Au at 3.75 Å, 2 Cs at 4.37 Å and 2 Rb at 4.67 Å", "Au": "5 Cs (2 at 3.60, 2 at 3.61 and 1 at 3.69 Å) and 2 Rb at 3.75 Å", "H": "6 Cs (2 at 3.14 and 4 at 3.28 Å) [HCs₆ octahedron]"}, "lowest_mixture_of_other_formulas": [{"formula": "Cs5Au4", "space_group": "Pnma", "share_of_atoms": 0.562, "formation_energy_eV_per_atom": -0.335, "structure_is_by_analogy": true}, {"formula": "Cs5Rb", "space_group": "Cmmm", "share_of_atoms": 0.188, "formation_energy_eV_per_atom": -0.018, "structure_is_from": "Alexandria"}, {"formula": "RbH", "space_group": "Fm-3m", "share_of_atoms": 0.188, "formation_energy_eV_per_atom": -0.257, "structure_is_from": "the Materials Project"}, {"formula": "CsH", "space_group": "Fm-3m", "share_of_atoms": 0.062, "formation_energy_eV_per_atom": -0.26, "structure_is_from": "the Materials Project"}], "energy_above_that_mixture_meV_per_atom": 49}, "notes_on_the_results": {"notes": ["No moments survive from a start with parallel spins."]}, "run_times": {"relaxation_and_ground_state": ["The learned potential PET-MAD, first guess at the structure, which DFT may not use (8 atoms): 9 s on 4 vCPUs (AMD EPYC).", "Our DFT code, r²SCAN single point, 2 runs (8 atoms): 13 s (30 k-points, spin-polarised) and 14 s (108 k-points, light settings) on 4 vCPUs.", "Our DFT code, r²SCAN single point (8 atoms, 108 k-points, spin-polarised, light settings): 10 s on 16 vCPUs (Intel Xeon).", "Our DFT code, r²SCAN relaxation, 3 runs (8 atoms): from 13 s (108 k-points, 5 steps) to 29 s (240 k-points, 6 steps) on 16 vCPUs (Intel Xeon), summing to 62 s.", "Our DFT code, r²SCAN single point with band energies (8 atoms, 108 k-points, bands at 178 k-points): 11 s on 16 vCPUs (Intel Xeon).", "Our DFT code, r²SCAN single point with density of states (8 atoms, 54 k-points, 432-point k-mesh for the density of states): 12 s on 16 vCPUs (Intel Xeon).", "Our DFT code, r²SCAN+SOC single point with density of states (8 atoms, 54 k-points, 432-point k-mesh for the density of states): 32 s on 16 vCPUs (Intel Xeon).", "Together these used 36 vCPU-minutes."]}}